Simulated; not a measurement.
{"formula": "Sr2Ag3RuO6", "space_group": "C2/m", "property": "electronic permittivity and Born charges", "method": {"name": "HSE06 perturbation theory, with the ions held, on the structure from r²SCAN, in its magnetic order", "program": "dft", "known_error": "In our tests of HSE06 on 15 magnetic insulators, beside four in which it gave no value or didn't finish, the electronic permittivity was typically 6% from the measured one, and no crystal's mean error was much over 10%, except in two compounds of Eu, whose values were 20 and 51% too high, but no tested crystal had a moment on a 4d or 5d metal."}, "notes": ["The indices and the reflectance, at normal incidence, hold well below the gap and above the vibrations, and the polarisability is by Clausius and Mossotti's relation. A single permittivity is a mean over directions, and the single index and the reflectance follow from the mean electronic permittivity. The principal indices are listed lowest first, and the birefringence is their spread.", "Tensors have x along a and y in the plane of a and b, and a Born tensor is that of the atom at its site's listed position, with a row for each direction of the field. An element's sites are numbered in the structure's order.", "The remaining notes are on the crystal's structure and ground state.", "r²SCAN can choose the wrong magnetic order, or give one to a crystal that really has none."], "caution": "Some of these results are doubtful; see the notes after them.", "values": {"electronic_permittivity": 5.04, "refractive_index": 2.24, "principal_refractive_indices": [2.141, 2.224, 2.362], "birefringence": 0.221, "reflectance_below_the_gap": 0.147, "electronic_polarisability_Å3_per_formula_unit": 27.2, "electronic_permittivity_tensor": [[4.95, 0, -0.05], [0, 4.58, 0], [-0.05, 0, 5.57]], "born_charges_e": [{"site": "Ag1", "mean": 0.92, "tensor": [[0.67, 0, 0.74], [0, 0.2, 0], [0.4, 0, 1.91]]}, {"site": "Ag2", "mean": 0.9, "tensor": [[0.34, 0, -0.47], [0, 0.41, 0], [-0.31, 0, 1.94]]}, {"site": "Sr", "mean": 2.53, "tensor": [[2.92, 0, 0.04], [0, 3.03, 0], [0.02, 0, 1.65]]}, {"site": "Ru", "mean": 6.05, "tensor": [[6.46, 0, -0.1], [0, 5.54, 0], [0.07, 0, 6.14]]}, {"site": "O1", "mean": -2.34, "tensor": [[-3.2, 0, -0.89], [0, -1.28, 0], [-1.35, 0, -2.54]]}, {"site": "O2", "mean": -2.29, "tensor": [[-1.81, 0.76, 0.5], [0.63, -2.51, -0.47], [0.7, -1.06, -2.54]]}]}, "structure": {"cell": {"a": 6.035, "b": 10.613, "c": 6.568, "beta": 108.94}, "sites": [["Ag", "2a", 0, 0, 0], ["Ag", "4g", 0, 0.3655, 0], ["Sr", "4h", 0, 0.1672, 0.5], ["Ru", "2d", 0, 0.5, 0.5], ["O", "4i", 0.1653, 0, 0.3272], ["O", "8j", 0.0733, 0.3646, 0.3275]], "relaxed_in": "r²SCAN", "starting_structure": "a calculated one from the Alexandria database"}, "ground_state": {"method": "r²SCAN", "program": "dft", "energy_above_hull_meV_per_atom": 38, "magnetic_order": "antiferromagnetic"}, "notes_on_the_results": {"notes": ["Where the gap without exact exchange is narrow or closed, as it is here, HSE06's electronic permittivity can be far off.", "The structure's stability wasn't tested in HSE06. In r²SCAN a vibration at Γ is imaginary, at 29i cm⁻¹.", "The remaining notes are on the crystal's structure and ground state.", "Without a U, the gap in r²SCAN of a compound with moments on an open d shell can be several times too narrow.", "The ground state leaves out spin–orbit coupling, which is strong on Ru, and can change or remove the moments, and with them the order and any gap."]}, "run_times": {"this_property": ["HSE06 single point (24 atoms, 24 k-points, spin-polarised): 1.8 min on 16 vCPUs (AMD EPYC).", "HSE06 DFPT permittivity and Born charges with their ground state (24 atoms, 24 k-points, further k-points of its own for the field's response, spin-polarised): 24 min on 32 vCPUs (Intel Xeon).", "Together these used 13 vCPU-hours."]}}